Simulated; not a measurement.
{"formula": "YPd3As2", "space_group": "P-3m1", "property": "orbital make-up of the electronic states", "method": {"name": "r²SCAN, with Löwdin's projections of the states", "program": "our DFT code", "known_error": "In our tests on 61 crystals, our DFT code and VASP agreed within 0.05 eV on a centre and 1 point on a share nine times in ten, but another choice of orbitals often changes a share by 10 to 60% of itself, and typically moves a centre by 0.1 eV, or by 0.3 for an early metal's d and 0.7 for a metal's p."}, "notes": ["Our DFT code projects the states on free atoms' orbitals, made orthogonal by Löwdin's method, and our own script averages over energy, so counts and shares are approximate.", "A shell's centre is the mean energy of the middle 80% of its filled states, over all its element's atoms, and its marks are the means around their 10% and 90% points. Its count includes its share of the bonds, so a formally empty shell has one too.", "Energies are from the Fermi level, and states are counted down to −12 eV, or −17 for Y 4d, As 4s and As 4p. A shell may have gaps between its marks, so its centre is a mean and needn't be a level. Weight in a distant band can pull a mark far out, and the centre too.", "Densities of states are of both spins, and are converged to about 5%, except beside narrow peaks and in dips. Those at the Fermi level are averaged over about 0.1 eV, so beside a steep edge they take in its tail.", "The rest of the states lies in shells that aren't named, such as most elements' outer s, or in no orbital, as between the atoms. Most metals' empty p shells aren't projected on, so their neighbours' counts and shares take in part of that weight.", "The d shell of Y is wide enough to take in part of the neighbours' states, so its weight in the filled states and at the Fermi level can be too high."], "caution": "The crystal's structure or ground state is in some doubt; see the notes after the results.", "structure": {"cell": {"a": 4.291, "c": 6.597}, "sites": [["Y", "1a", 0, 0, 0], ["Pd", "1b", 0, 0, 0.5], ["Pd", "2d", "1/3", "2/3", 0.3161], ["As", "2d", "1/3", "2/3", 0.7402]], "relaxed_in": "r²SCAN", "starting_structure": "a calculated one from the Open Quantum Materials Database"}, "values": {"filled_shells": {"Y 4d": {"electrons_per_atom": 2.1, "centre_eV": -3.01, "lower_mark_eV": null, "upper_mark_eV": -0.4}, "Pd 4d": {"electrons_per_atom": 9.2, "centre_eV": -3.37, "lower_mark_eV": -5.4, "upper_mark_eV": -1.5}, "As 4s": {"electrons_per_atom": 1.6, "centre_eV": -11.89, "lower_mark_eV": -12.5, "upper_mark_eV": -6.6}, "As 4p": {"electrons_per_atom": 3.7, "centre_eV": -4.07, "lower_mark_eV": -6.2, "upper_mark_eV": -0.8}}, "states_at_the_fermi_level_per_eV_per_atom": 0.49, "mean_states_per_eV_per_atom_in_ranges_from_the_fermi_level": {"−1.5 to 0 eV": 0.54, "−0.3 to 0 eV": 0.48, "0 to 0.3 eV": 0.5, "0 to 1.5 eV": 0.35}, "shares_at_the_fermi_level_percent": {"Pd 4d": 41, "As 4p": 31, "Y 4d": 19, "As 4s": 4, "the rest": 6}, "states_at_the_fermi_level_per_eV_per_atom_of_its_element": {"Y 4d": 0.55, "Pd 4d": 0.4, "As 4s": 0.052, "As 4p": 0.45}}, "ground_state": {"method": "r²SCAN", "program": "our DFT code", "energy_above_hull_meV_per_atom": 80, "magnetic_order": "none"}, "notes_on_the_results": {"notes": ["Part of Y 4d lies far down, among the s bands, which pull its lower mark down to −8.9 eV, so that isn't given as a value.", "Within 1.5 eV of the Fermi level the density of states, per eV and atom and averaged over about 0.1 eV, is highest (0.66) at +0.40 eV. Within 1.5 eV of the Fermi level it is lowest (0.072) at +1.20 eV.", "The remaining notes are on the crystal's structure and ground state.", "Another structure of this formula, one built by analogy with a form of GdPd₃As₂, in space group C2/m, lies 70 meV per atom below the crystal."]}, "run_times": {"this_property": ["Our DFT code, r²SCAN single point with density of states (6 atoms, 600 k-points, 3,240-point k-mesh for the density of states): 15 s on 16 vCPUs (Intel Xeon)."]}}